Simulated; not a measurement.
{"material": "amorphous Si₉₅Al₅ oxynitride with 37% N", "nominal_atomic_percent": {"Al": 1.88, "N": 23.12, "O": 39.38, "Si": 35.63}, "how_its_cells_were_made": "The learned potential PET-MAD-S 1.6 cooled 6 melts of about 104 atoms (starting temperature 3800 to 4400 K) at 84 to 96 K/ps, with its pressure corrected to DFT's, to 45% of their starting temperature, and then to 300 K in a few ps. VASP, in r²SCAN+rVV10 without spin, then relaxed each glass's atoms and volume at 0 K. Springs kept the hot anions from pairing. So fast a quench leaves more disorder than a real glass has, and the composition may really crystallise or unmix.", "cell": "Number 1 of 6. One cell's values scatter about the glass's.", "atoms_in_the_cell": {"Al": 2, "N": 24, "O": 41, "Si": 37}, "structure": {"method": "A learned potential's quench, last relaxed in r²SCAN+rVV10 by our DFT code.", "cubic_cell_side_angstrom": 10.928, "positions_angstrom": {"Al": [[3.44, 3.49, 10.29], [6.19, 1.79, 4.35]], "N": [[10.87, 8.32, 9.16], [4.26, 4.99, 4.42], [4.31, 9.2, 7.63], [0.43, 9.27, 4.26], [6.38, 4.4, 0.2], [8.42, 5.73, 1.65], [1.51, 4.25, 4.95], [8.67, 7.09, 7.31], [2.51, 6.94, 4.52], [2.3, 5.14, 2.42], [8.71, 9.99, 7.91], [4.6, 0.96, 4.74], [9.31, 1.96, 8.07], [3.99, 6.42, 7.05], [0.9, 2.51, 7.23], [2.08, 4.53, 7.88], [3.03, 0.32, 7.26], [5.38, 7.53, 5.44], [6.22, 1.4, 1.05], [4.57, 0.39, 9.88], [6.54, 7.9, 8.09], [10.71, 9.82, 1.47], [9.47, 10.82, 10.08], [0.34, 6.8, 6.0]], "O": [[6.24, 7.27, 1.66], [1.22, 7.63, 2.19], [7.33, 9.23, 5.75], [9.17, 1.39, 1.36], [6.67, 5.13, 8.35], [2.8, 9.26, 5.11], [6.79, 5.5, 3.72], [3.14, 2.74, 3.32], [5.7, 9.19, 3.4], [6.37, 3.28, 5.22], [2.62, 2.3, 9.39], [5.42, 1.32, 7.31], [3.8, 0.55, 2.01], [7.97, 10.24, 1.42], [1.73, 8.69, 7.08], [7.78, 7.73, 3.71], [7.46, 1.03, 3.48], [3.42, 2.84, 6.23], [2.1, 4.46, 10.75], [10.54, 5.86, 3.51], [10.85, 5.12, 1.05], [3.78, 7.64, 2.18], [0.82, 2.8, 1.64], [2.0, 0.6, 4.13], [7.96, 6.44, 10.05], [10.69, 0.57, 5.77], [8.71, 3.87, 10.26], [4.21, 5.11, 9.47], [0.27, 10.91, 8.17], [5.13, 9.61, 0.89], [9.83, 4.96, 8.22], [5.24, 2.96, 9.25], [7.09, 1.07, 9.3], [9.55, 3.52, 2.79], [2.37, 6.99, 9.12], [5.86, 3.27, 2.83], [10.59, 1.06, 3.35], [2.44, 9.58, 9.48], [0.12, 3.18, 9.69], [9.84, 4.85, 5.78], [4.19, 3.03, 0.81]], "Si": [[7.97, 5.13, 0.09], [2.51, 6.83, 2.79], [9.84, 5.07, 2.3], [5.72, 3.08, 1.19], [3.39, 1.15, 3.5], [5.11, 7.78, 7.18], [6.55, 8.43, 4.57], [4.85, 0.28, 0.74], [9.95, 6.04, 6.94], [3.09, 5.79, 8.34], [4.08, 1.35, 6.35], [0.21, 5.41, 4.96], [5.59, 1.4, 8.92], [10.37, 2.22, 2.29], [1.42, 3.14, 8.75], [10.75, 1.24, 7.25], [4.01, 6.46, 5.3], [1.43, 8.11, 5.38], [9.47, 10.57, 0.77], [5.18, 8.46, 2.03], [7.89, 8.69, 7.2], [1.53, 8.35, 8.83], [9.65, 3.5, 8.96], [10.21, 9.78, 8.87], [5.81, 4.33, 4.14], [7.58, 0.8, 1.91], [8.53, 0.58, 8.8], [3.04, 9.69, 6.59], [1.97, 3.54, 6.44], [0.48, 0.13, 4.41], [5.75, 4.49, 9.51], [7.33, 6.58, 2.64], [7.52, 6.56, 8.48], [2.81, 4.24, 3.79], [0.36, 8.9, 2.62], [1.34, 4.35, 1.2], [3.64, 10.39, 8.77]]}}, "density": {"method": "The volume that VASP's r²SCAN+rVV10 gave after the learned potential's quench.", "known_error": "It was 4% from the measured density (root mean square) in 45 oxide glasses and dense films.", "g_per_cm3": 2.65}, "thermal_conductivity": {"method": "Calculated by the harmonic theory of Allen and Feldman, in r²SCAN+rVV10 without spin, by our plane-wave PAW DFT code. That relaxed the cell's atoms again at its volume, to 0.003 eV/Å, and found its force constants by perturbation theory, at 500 eV and Γ. They were interpolated to 4×4×4 wavevectors, with the long-ranged forces of the Born charges. A mode's diffusivity sums its couplings to the others by the heat flux, and we gave that sum's delta function a Gaussian's standard deviation of 1.6 meV, which is four spacings of the lower half of the modes. The modes have Bose–Einstein statistics, and the structure is frozen at every temperature. Anharmonicity, the long free paths of sound waves, any electrons' heat and a film's interfaces are left out.", "known_error": "It usually reads low, and it failed its check on films. For about 55 bulk oxide glasses at room temperature, it gave a median 0.8 of the measured value, and 0.65 to 1.1 for eight in ten. About a quarter of those were measured as diffusivities, which we multiplied by our own heat capacities. For 19 oxide and nitride films the median was 0.8 too, but that range was 0.5 to 1.6, and it predicted the changes between one laboratory's films no better than assuming none. In–Zn and In–Ga–Zn oxides read 0.45 to 0.75, and no oxide of Hf or Zr could be checked. Other temperatures are nearly unchecked, and the cold values can be much lower still, as Si₃N₄'s was at 100 K.", "at_300_k_w_per_m_k": 1.01, "along_x_y_and_z_at_300_k_w_per_m_k": [1.08, 0.995, 0.944], "by_temperature_w_per_m_k": {"100 K": 0.422, "150 K": 0.636, "200 K": 0.795, "250 K": 0.915, "300 K": 1.01, "400 K": 1.14, "500 K": 1.22, "600 K": 1.27}}, "dielectric_response": {"method": "Perturbation theory in r²SCAN+rVV10 by our DFT code, on a shifted 2×2×2 mesh, with the ions' part from the harmonic modes at Γ. One soft mode can dominate that part in a cell.", "known_error": "These weren't themselves checked against measurements. In 356 oxide cells both constants were a median 2% above those of a method in VASP, whose static constant erred by about 25% against measured oxides. That one was 1.6 to 1.8 times too high for five of nine films with much La or Zr, and only 0.4 to 0.6 of the four highest measured constants, those of Nb₂O₅, SrTa₂O₆, LaLuO₃ and a bismuth borate.", "electronic_dielectric_constant": 2.88, "static_dielectric_constant": 5.67, "mean_born_charges_e": {"Al": 2.67, "N": -2.13, "O": -1.77, "Si": 3.2}}, "run_times": ["r²SCAN+rVV10 relaxation, perturbation theory with a field and Allen–Feldman sums in our DFT code (104 atoms): 419 s on 16 vCPUs (AMD EPYC)."]}